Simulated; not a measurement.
{"formula": "AgSn3Se6", "space_group": "R3", "property": "plasma frequency and Fermi velocity", "method": {"name": "r²SCAN+rVV10", "program": "The DFT code and BoltzTraP2 26.3.1", "known_error": "In our tests on 28 metals, its plasma frequencies missed the measured ones by 13% in the median and were mostly too high, most of all in the magnets Fe and FeSn, at 1.7 and 2.6 times the measured."}, "notes": ["BoltzTraP2 interpolated the bands from 138 irreducible k-points. The sums over the Fermi surface are at 300 K, without spin–orbit coupling. The plasma frequency is Drude's, unscreened. All electrons are taken to have one mean free path λ, which isn't calculated. Correlations that make electrons heavier are left out."], "values": {"plasma_frequency_eV": 1.81, "rms_fermi_velocity_1e5_m_per_s": 2.33, "resistivity_times_mean_free_path_1e-16_ohm_m2": 37.6, "lowest_plasma_frequency_eV": 1.16, "highest_plasma_frequency_eV": 2.06, "resistivity_times_mean_free_path_along_best_axis_1e-16_ohm_m2": 29.7, "resistivity_times_mean_free_path_along_worst_axis_1e-16_ohm_m2": 81.2}, "structure": {"cell": {"a": 6.88, "c": 18.885}, "sites": [["Ag", "3a", 0, 0, 0], ["Sn", "3a", 0, 0, 0.2208], ["Sn", "3a", 0, 0, 0.4195], ["Sn", "3a", 0, 0, 0.7436], ["Se", "9b", 0.0113, 0.3744, 0.9973], ["Se", "9b", 0.0416, 0.6974, 0.5016]], "relaxed_in": "r²SCAN+rVV10", "starting_structure": "a calculated one from the Alexandria database"}, "ground_state": {"method": "r²SCAN+rVV10", "program": "dft", "energy_above_hull_meV_per_atom": 94, "magnetic_order": "none"}, "notes_on_the_results": {"notes": ["The plasma frequency is 2.06 eV in the ab plane and 1.16 along c, with a root mean square of 1.81. On their own k-mesh, these sums have 0.59 states per eV and atom at the Fermi level.", "The resistivity times λ is 29.7 × 10⁻¹⁶ Ω m² in the ab plane and 81.2 along c, with a harmonic mean of 37.6."]}, "run_times": {"this_property": ["r²SCAN+rVV10 single point with band energies, 3 runs (10 atoms, 6×6×6 k-mesh): from 12 s (bands at 138 k-points) to 95 s (bands at 320 k-points) on 16 vCPUs, summing to 2.1 min.", "BoltzTraP2, band interpolation and Boltzmann transport, 2 runs (10 atoms): 3 s (1 band, 56 irreducible k-points) and 3 s (2 bands, 138 irreducible k-points) on 4 vCPUs (AMD EPYC).", "Together these used 34 vCPU-minutes."]}}